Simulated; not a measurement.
{"film": "amorphous SiO₂ with one OH group to six Si", "guest": "Hf", "method": "Plane-wave PAW DFT in our DFT code, at Γ, in fixed periodic cells with one added atom of the guest. Many starts were proposed by a learned potential, and r²SCAN found every structure here, with a cutoff of 330 eV, coarse grids and a held total spin. Energies are single points at those structures, with a free spin and the program's search for lower electronic states, in r²SCAN, r²SCAN+rVV10 and PBEsol at 570 eV, and in HSE06 and DD-PBE0 at 510 eV. (The cutoffs are smooth, and the program's warnings quote their upper ends, 10% higher.) Another method may prefer another site, spin or path than r²SCAN's. DD-PBE0 is PBE0 with 1/ε∞ of exact exchange, here 0.47. A full shell with a wide gap was tested for a magnetic state only in r²SCAN. There is no spin–orbit coupling, and no thermal or zero-point term. A cell's highest filled and lowest empty Kohn–Sham levels are given where they lie at the guest, shifted for its images, which can put them outside the gap.", "cells": "The film is modelled by 5 periodic cells, with no surface, which were chosen from 12 for a low energy and a wide gap. Each was built from chosen groups, with no dangling bond, by Wooten, Winer and Weaire's bond switching on our own rough springs, at a chosen 2.15 g/cm³, so its chemistry is assumed, and a deposited film has more defects. The learned potential PET-MAD-S 1.6 then relaxed each, with or without a brief anneal, and kept whichever of 60 or more local disturbances lowered it, and r²SCAN+rVV10 relaxed it to zero stress. This record uses 3 of them.", "check_against_measurements": "We found no measured energy of solution or charge level to check these against. Ten ions' bonds in silica, two silicate glasses and As₂Se₃ were a mean of 3.7% from those in X-ray absorption, and mostly too long, which missed our mark of 3%. The measured ions have compensating charges nearby, which these lack, and six are in a glass of another composition.", "known_errors": "Cells scatter by a median 0.14 eV, and in 10 trials another seed's first search moved the stablest energy by a mean of 0.15 eV (each about 6% of a typical one), and at worst by 0.65 eV. In cells four times as large, 9 energies at charge +1 moved by a mean of 0.02 eV (about 1%), 16 at +2 by 0.10 eV (2%), and 10 at higher charges by 0.25 eV (5%), and at worst by 0.53 eV. About a tenth of charged sites have a potential that is centred away from the guest, and can be further off. VASP's r²SCAN, at the same structures, differed from 21 energies of solution by a mean of 0.04 eV (1.5%). A search twice as hard found a site over 0.1 eV lower for 16 of 81 charges, and ended that much higher for 3. Real films have rarer and deeper sites, and other defects, than a few small cells do, and their density may differ.", "film_alone": {"atoms_in_a_cell": {"Si": 36, "O": 75, "H": 6}, "density_g_per_cm3": 2.2, "r²SCAN_permittivity_at_Γ_as_a_median_of_three_cells": {"static": 3.94, "optical": 2.13}, "gap_at_Γ_eV": {"r²SCAN": 6.36, "r²SCAN+rVV10": 6.23, "PBEsol": 5.64, "HSE06": 7.5, "DD-PBE0": 10.59}}, "definitions": "An energy of solution is that of moving one atom from its own crystal (hcp Hf, relaxed in each semilocal method on a dense mesh), or from the vacuum, to the lowest site found in a cell. Any electrons go to or from the middle of that method's gap. A real contact sets another Fermi level, and each eV higher adds the charge × 1 eV, so a negative energy needn't mean that the metal dissolves. A charge is the whole cell's, and needn't be the guest's oxidation state. Its images are corrected by Kumagai and Oba's scheme. Charges from 0 to +3 were tried. A learned potential relaxed over 100 starts in a cell, in its voids and its bonds, and at each charge r²SCAN relaxed the lowest few and some others. In cell 2 r²SCAN also started from low sites found there for Tl. The guest replaces no atom, so a slow reaction with the film could end lower. A charge has values only if r²SCAN leaves no loose electron, hole or spin in the film in at least half of the cells, though the film's own bonds may take up or give a pair of electrons. A level under 0 or over the gap lies in a band. Two of the film's atoms count as bonded up to 0.33 Å over their covalent radii's sum, unless both are Si, Ge, B or P and they share two or more N, O or C neighbours. A bond is listed as broken or made only if their distance also changes by over 0.5 Å, and a metal's contacts with metals, Si or Ge aren't listed.", "stablest_charge_at_mid-gap": {"r²SCAN": "0", "r²SCAN+rVV10": "0", "PBEsol": "0", "HSE06": "0", "DD-PBE0": "0"}, "its_mean_energy_of_solution_eV": {"from_its_crystal": {"r²SCAN": -2.69, "r²SCAN+rVV10": -2.76, "PBEsol": -1.88}, "from_the_free_atom": {"r²SCAN": -9.05, "r²SCAN+rVV10": -9.44, "PBEsol": -8.94, "HSE06": -8.35, "DD-PBE0": -8.41}}, "references'_moments_μB": {"the_free_atom": 2.0}, "mean_charge_levels_over_the_valence_edge_eV": {"r²SCAN": {"+3/+2": -0.44, "+2/0": 2.06}, "r²SCAN+rVV10": {"+3/+2": -0.43, "+2/0": 2.05}, "PBEsol": {"+3/+2": -0.59, "+2/0": 1.89}, "HSE06": {"+3/+2": 0.57, "+2/0": 3.02}, "DD-PBE0": {"+3/+2": 2.52, "+2/0": 4.93}}, "methods_agree_on": {"the_stablest_charge": true, "the_sign_from_its_crystal": true, "the_sign_from_the_free_atom": true}, "by_charge": {"0": {"mean_from_its_crystal_eV": {"r²SCAN": -2.69, "r²SCAN+rVV10": -2.76, "PBEsol": -1.88}, "mean_from_the_free_atom_eV": {"r²SCAN": -9.05, "r²SCAN+rVV10": -9.44, "PBEsol": -8.94, "HSE06": -8.35, "DD-PBE0": -8.41}, "r²SCAN_lowest_sites": {"cell 1": {"from_its_crystal_eV": -3.53, "film's_bonds_changed": {"broken": {"Si–O": 3, "O–H": 3}, "made": {"Si–O": 2, "Si–H": 1, "H–H": 1}}, "neighbours_Å": "O 1.92, O 1.95, O 1.97, O 2.06, O 2.36, O 2.41", "guest's_Bader_charge_e": 2.75, "cell's_moment_μB": 0, "highest_filled_level": {"over_the_film's_valence_edge_eV": 0.39, "share_on_the_guest": 0.01}, "atoms_within_3.6_Å_of_the_guest_xyz": "O -0.54 -0.34 1.80; O -1.37 1.26 -0.58; O 1.19 1.48 0.53; O -0.90 -1.45 -1.14; O 1.81 -0.34 -1.47; O 1.39 -1.96 0.26; Si 1.98 -1.97 -1.28; Si -1.51 1.93 -2.03; Si -1.74 -0.69 2.78; O -0.80 0.96 -3.13; Si 1.66 2.95 0.88; Si -2.10 -2.34 -1.70"}, "cell 2": {"from_its_crystal_eV": -2.03, "film's_bonds_changed": {"broken": {"Si–O": 1, "O–H": 2}, "made": {"Si–H": 1}}, "neighbours_Å": "H 1.83, O 1.93, O 1.93, O 1.96", "guest's_Bader_charge_e": 2.55, "cell's_moment_μB": 0, "highest_filled_level": {"over_the_film's_valence_edge_eV": 1.12, "share_on_the_guest": 0.12}, "atoms_within_3.6_Å_of_the_guest_xyz": "H 0.02 1.01 1.53; O 0.95 -1.65 0.32; O 1.02 0.84 -1.41; O -1.75 -0.51 -0.71; H -0.74 -1.66 2.06; Si -2.21 -0.28 -2.24; Si 1.07 -3.01 -0.54; O -1.83 2.70 -0.40; Si 2.07 0.66 -2.61; O -1.81 1.23 -2.62; O 0.02 -2.93 -1.75"}, "cell 3": {"from_its_crystal_eV": -2.52, "film's_bonds_changed": {"broken": {"Si–O": 1, "O–H": 2}, "made": {"Si–H": 1}}, "neighbours_Å": "H 1.84, O 1.95, O 1.99, O 2.01, O 2.35, O 2.56", "guest's_Bader_charge_e": 2.64, "cell's_moment_μB": 0, "highest_filled_level": {"over_the_film's_valence_edge_eV": 0.99, "share_on_the_guest": 0.1}, "lowest_empty_level": {"over_the_film's_valence_edge_eV": 6.29, "share_on_the_guest": 0.36}, "atoms_within_3.6_Å_of_the_guest_xyz": "H -0.40 0.10 -1.79; O 1.76 -0.79 0.25; O 0.68 1.87 -0.13; O -1.37 -1.47 0.08; O -0.54 0.62 2.20; O -2.21 1.23 0.44; H -1.97 0.37 -2.07; Si -2.02 1.39 2.04; Si 2.07 2.46 -0.65; Si -1.80 -2.93 0.53; Si 0.66 0.93 3.35; Si 3.24 -1.29 0.62; O 2.84 1.42 -1.66"}}}, "+1": {"mean_from_its_crystal_eV": {"r²SCAN": -0.77, "r²SCAN+rVV10": -0.89, "PBEsol": -0.15}, "mean_from_the_free_atom_eV": {"r²SCAN": -7.13, "r²SCAN+rVV10": -7.58, "PBEsol": -7.21, "HSE06": -6.8, "DD-PBE0": -7.25}, "r²SCAN_lowest_sites": {"cell 1": {"from_its_crystal_eV": -1.38, "charge_correction_in_that_eV": 0.46, "film's_bonds_changed": {"broken": {"O–H": 2}, "made": {"H–H": 1}}, "neighbours_Å": "O 1.92, H 1.95, O 1.97, H 1.98, O 2.25, O 2.30, O 2.35", "guest's_Bader_charge_e": 2.37, "cell's_moment_μB": 1.0, "guest's_Hirshfeld_moment_μB": 0.53, "highest_filled_level": {"over_the_film's_valence_edge_eV": 2.83, "share_on_the_guest": 0.33}, "lowest_empty_level": {"over_the_film's_valence_edge_eV": 4.51, "share_on_the_guest": 0.33}, "atoms_within_3.6_Å_of_the_guest_xyz": "O 1.91 -0.02 -0.18; H -0.31 1.02 -1.63; O -0.74 -1.82 -0.15; H -0.32 0.21 -1.95; O -2.16 0.58 0.26; O 0.33 1.75 1.46; O -0.34 -0.47 2.28; H -2.23 1.55 0.43; Si 0.35 0.91 2.89; Si -2.08 -2.49 0.41; Si 3.18 -0.94 0.21; Si -0.01 3.29 0.96; Si -3.53 -0.15 -0.35"}, "cell 2": {"from_its_crystal_eV": 0.12, "charge_correction_in_that_eV": 0.46, "film's_bonds_changed": {"broken": {"O–H": 1}}, "neighbours_Å": "H 1.82, O 1.91, O 2.24, O 2.27, O 2.65", "guest's_Bader_charge_e": 2.04, "cell's_moment_μB": 1.0, "guest's_Hirshfeld_moment_μB": 0.8, "highest_filled_level": {"over_the_film's_valence_edge_eV": 3.11, "share_on_the_guest": 0.69}, "lowest_empty_level": {"over_the_film's_valence_edge_eV": 5.24, "share_on_the_guest": 0.35}, "atoms_within_3.6_Å_of_the_guest_xyz": "H 1.05 0.62 1.35; O 1.19 -0.97 -1.14; O -1.72 1.44 0.01; O -1.65 -1.55 -0.23; O -1.61 0.03 -2.10; H -1.50 -2.37 0.26; Si -2.34 1.39 -1.54; Si -2.09 -1.51 -1.85; Si 2.14 -1.00 -2.44; O 0.30 -3.08 1.41; O -1.32 2.19 2.43; Si -2.36 2.40 1.23"}, "cell 3": {"from_its_crystal_eV": -1.03, "charge_correction_in_that_eV": 0.47, "film's_bonds_changed": {"broken": {"O–H": 2}, "made": {"H–H": 1}}, "neighbours_Å": "O 1.92, O 1.96, H 1.99, O 2.22, O 2.43, O 2.58", "guest's_Bader_charge_e": 2.31, "cell's_moment_μB": 1.0, "guest's_Hirshfeld_moment_μB": 0.55, "highest_filled_level": {"over_the_film's_valence_edge_eV": 2.93, "share_on_the_guest": 0.37}, "lowest_empty_level": {"over_the_film's_valence_edge_eV": 4.56, "share_on_the_guest": 0.34}, "atoms_within_3.6_Å_of_the_guest_xyz": "O 0.68 1.75 -0.41; O 1.79 -0.76 0.20; H -0.28 -0.77 -1.81; H 0.17 -1.39 -1.51; O -0.64 0.62 2.04; O -2.05 -1.29 -0.17; O -2.28 1.17 0.25; Si -3.03 -0.01 -0.64; Si -2.13 1.41 1.86; Si 2.05 2.49 -0.83; Si 0.57 0.99 3.20; H -2.11 0.34 -2.65; O -0.75 -3.15 1.07; O 1.87 1.54 2.47; Si 3.24 -1.28 0.58"}}}, "+2": {"mean_from_its_crystal_eV": {"r²SCAN": -0.45, "r²SCAN+rVV10": -0.63, "PBEsol": -0.02}, "mean_from_the_free_atom_eV": {"r²SCAN": -6.81, "r²SCAN+rVV10": -7.32, "PBEsol": -7.08, "HSE06": -6.89, "DD-PBE0": -7.69}, "r²SCAN_lowest_sites": {"cell 1": {"from_its_crystal_eV": -0.51, "charge_correction_in_that_eV": 1.68, "film's_bonds_changed": {"broken": {"O–H": 1}}, "neighbours_Å": "H 1.80, O 1.89, O 2.12, O 2.15, O 2.23, O 2.45", "guest's_Bader_charge_e": 2.59, "cell's_moment_μB": 0, "highest_filled_level": {"over_the_film's_valence_edge_eV": -1.42, "share_on_the_guest": 0.12}, "lowest_empty_level": {"over_the_film's_valence_edge_eV": 3.27, "share_on_the_guest": 0.61}, "atoms_within_3.6_Å_of_the_guest_xyz": "H -0.31 0.60 -1.67; O -0.60 -1.79 -0.06; O 2.08 0.23 -0.37; O -2.06 0.58 0.20; O 0.31 1.68 1.44; O -0.38 -0.48 2.38; H -2.13 1.57 0.35; H 2.45 1.01 -0.84; Si 0.28 0.92 2.94; Si -1.99 -2.50 0.43; Si 3.23 -0.93 0.19; Si -0.05 3.26 0.96; O 2.72 -1.15 1.71; Si -3.46 -0.16 -0.40; O -1.59 3.17 0.41"}, "cell 2": {"from_its_crystal_eV": -0.12, "charge_correction_in_that_eV": 1.71, "film's_bonds_changed": {"broken": {"O–H": 1}}, "neighbours_Å": "H 1.83, O 1.97, O 2.14, O 2.18, O 2.25, O 2.32, O 2.78", "guest's_Bader_charge_e": 2.62, "cell's_moment_μB": 0, "highest_filled_level": {"over_the_film's_valence_edge_eV": -0.99, "share_on_the_guest": 0.12}, "lowest_empty_level": {"over_the_film's_valence_edge_eV": 3.57, "share_on_the_guest": 0.63}, "atoms_within_3.6_Å_of_the_guest_xyz": "H 1.22 -0.21 1.35; O 0.06 0.99 -1.70; O 0.04 1.94 0.90; O 1.55 -1.29 -0.82; O -1.32 -1.11 1.43; O -2.20 -0.36 -0.67; H 2.31 -1.42 -0.23; O 2.16 1.68 -0.54; Si 1.55 1.52 -2.06; Si -2.81 -1.20 0.63; Si 1.63 2.60 0.69; O 0.27 -1.50 -2.90; Si 1.79 -1.21 -2.53; Si -1.42 2.80 1.19; O -2.41 1.67 1.79"}, "cell 3": {"from_its_crystal_eV": -0.71, "charge_correction_in_that_eV": 1.75, "film's_bonds_changed": {"broken": {"Si–O": 1, "O–H": 1}, "made": {"Si–H": 1}}, "neighbours_Å": "O 1.91, O 1.91, O 2.10, O 2.14, O 2.37", "guest's_Bader_charge_e": 2.75, "cell's_moment_μB": 0, "lowest_empty_level": {"over_the_film's_valence_edge_eV": 2.88, "share_on_the_guest": 0.61}, "atoms_within_3.6_Å_of_the_guest_xyz": "O 1.83 -0.51 0.14; O -1.12 -1.45 -0.55; O -0.43 0.65 1.95; O 0.62 1.86 -0.87; O -2.05 1.16 0.19; H -0.05 2.48 -1.19; Si -1.96 1.47 1.81; Si -1.65 -2.90 0.01; Si 0.81 1.01 3.14; O 2.09 1.56 2.37; O -0.47 -3.35 1.02; Si 3.32 -1.19 0.37; Si 2.21 2.55 -1.13"}}}, "+3": {"mean_from_its_crystal_eV": {"r²SCAN": 3.17, "r²SCAN+rVV10": 2.91, "PBEsol": 3.39}, "mean_from_the_free_atom_eV": {"r²SCAN": -3.19, "r²SCAN+rVV10": -3.78, "PBEsol": -3.67, "HSE06": -3.71, "DD-PBE0": -4.91}, "r²SCAN_lowest_sites": {"cell 1": {"from_its_crystal_eV": 3.27, "charge_correction_in_that_eV": 3.74, "film's_bonds_changed": "none", "neighbours_Å": "O 2.12, O 2.17, O 2.19, O 2.20, O 2.26, O 2.50", "guest's_Bader_charge_e": 2.3, "cell's_moment_μB": 1.0, "guest's_Hirshfeld_moment_μB": 0.75, "highest_filled_level": {"over_the_film's_valence_edge_eV": 0.89, "share_on_the_guest": 0.67}, "lowest_empty_level": {"over_the_film's_valence_edge_eV": 2.14, "share_on_the_guest": 0.64}, "atoms_within_3.6_Å_of_the_guest_xyz": "O 1.94 -0.51 0.68; O -1.22 1.34 1.20; O 1.03 -0.06 -1.93; O -0.64 -2.10 -0.06; O -1.65 1.01 -1.17; O 1.43 1.99 0.50; H -1.03 -2.27 -0.95; H 1.84 0.43 -2.17; Si -2.56 1.32 0.22; Si 2.42 0.97 1.35; H -1.24 1.67 2.15; O -1.15 -1.11 -2.66; O -3.07 -0.18 0.51; Si 0.42 -1.16 -3.10; Si -2.07 0.24 -2.61; Si 2.97 -1.82 0.30"}, "cell 2": {"from_its_crystal_eV": 3.16, "charge_correction_in_that_eV": 3.7, "film's_bonds_changed": "none", "neighbours_Å": "O 2.18, O 2.20, O 2.22, O 2.24, O 2.33, O 2.44, O 2.74", "guest's_Bader_charge_e": 2.29, "cell's_moment_μB": 1.0, "guest's_Hirshfeld_moment_μB": 0.78, "highest_filled_level": {"over_the_film's_valence_edge_eV": 0.7, "share_on_the_guest": 0.69}, "lowest_empty_level": {"over_the_film's_valence_edge_eV": 2.15, "share_on_the_guest": 0.68}, "atoms_within_3.6_Å_of_the_guest_xyz": "O 0.16 1.82 1.19; O -2.16 -0.28 -0.26; O 0.25 1.52 -1.59; O 1.82 -1.25 -0.39; O -1.10 -1.01 1.79; O 0.24 -1.19 -2.12; O 2.24 1.57 -0.22; H -0.42 1.69 -2.28; H 2.60 -1.39 0.17; Si 1.90 -1.18 -2.08; Si -2.65 -1.14 1.11; Si 1.91 1.66 -1.82; Si 1.70 2.56 0.97; Si -2.96 0.21 -1.70; Si -1.23 2.77 1.61; O 2.39 0.29 -2.51"}, "cell 3": {"from_its_crystal_eV": 3.08, "charge_correction_in_that_eV": 3.57, "film's_bonds_changed": {"broken": {"O–H": 2}, "made": {"O–H": 2}}, "neighbours_Å": "O 1.89, O 2.21, O 2.25, O 2.31, O 2.57, O 2.85", "guest's_Bader_charge_e": 2.22, "cell's_moment_μB": 1.0, "guest's_Hirshfeld_moment_μB": 0.78, "highest_filled_level": {"over_the_film's_valence_edge_eV": 0.63, "share_on_the_guest": 0.68}, "lowest_empty_level": {"over_the_film's_valence_edge_eV": 2.62, "share_on_the_guest": 0.66}, "atoms_within_3.6_Å_of_the_guest_xyz": "O 1.79 -0.42 -0.43; O -0.73 1.11 1.76; O 0.53 2.08 -0.67; O -2.05 -0.76 -0.73; O -0.72 -2.42 0.49; H -0.27 2.57 -0.90; O -2.27 1.70 -0.12; Si -2.20 -2.36 -0.25; Si -3.00 0.58 -1.07; Si -2.22 1.92 1.51; Si 0.47 1.55 2.93; Si 3.29 -0.85 0.03; O 1.77 2.02 2.13"}}}}, "doubts": ["Some of these results are doubtful; see the notes after them."], "notes_on_the_results": {"doubts": ["No lower charge than the stablest was tried."]}, "run_times": ["the guest's starting places, by geometry alone, 3 runs: 8 to 9 s each on 4 vCPUs (AMD EPYC 9755).", "relaxations with a learned potential, and not DFT, 24 runs (118 atoms): 3 to 32 s each on one shared H100.", "relaxations at each charge, in r²SCAN at the searches' cutoff, in our DFT code, 3 runs (118 atoms): 139 to 158 s each on one H100.", "relaxations at each charge, in r²SCAN at the searches' cutoff, in our DFT code, 7 runs (118 atoms): 306 to 1,776 s each on 4 vCPUs (AMD EPYC 9755).", "single points in r²SCAN, then r²SCAN+rVV10, then PBEsol, with the search for lower states, in our DFT code, 15 runs (117 to 118 atoms): 43 to 339 s each on 8 vCPUs (AMD EPYC, AMD EPYC 9755, Intel Xeon).", "single points in HSE06, then DD-PBE0, with the search for lower states, in our DFT code, 3 runs (117 atoms): 13 to 15 s each on one H200.", "relaxations of the film with the guest taken out, in r²SCAN at the searches' cutoff, in our DFT code, 3 runs (117 atoms): 802 to 1,326 s each on 4 vCPUs (AMD EPYC 9755).", "single points in r²SCAN, with the search for lower states, in our DFT code, 3 runs (117 atoms): 198 to 620 s each on 8 vCPUs (AMD EPYC 9755).", "single points in HSE06, then DD-PBE0, with the search for lower states, in our DFT code, 12 runs (118 atoms): 26 to 54 s each on one H100.", "the free atom in r²SCAN, in our DFT code (1 atoms): 132 s on 8 vCPUs (AMD EPYC).", "the free atom in r²SCAN+rVV10, in our DFT code (1 atoms): 177 s on 8 vCPUs (AMD EPYC).", "the free atom in PBEsol, in our DFT code (1 atoms): 54 s on 8 vCPUs (AMD EPYC).", "the free atom in HSE06, in our DFT code (1 atoms): 108 s on 8 vCPUs (AMD EPYC).", "the free atom in DD-PBE0, in our DFT code (1 atoms): 242 s on 8 vCPUs (AMD EPYC 9755).", "the guest's own crystal, relaxed in r²SCAN, in our DFT code (2 atoms): 23 s on 8 vCPUs (AMD EPYC).", "the guest's own crystal, relaxed in r²SCAN+rVV10, in our DFT code (2 atoms): 26 s on 8 vCPUs (AMD EPYC).", "the guest's own crystal, relaxed in PBEsol, in our DFT code (2 atoms): 13 s on 8 vCPUs (AMD EPYC)."]}